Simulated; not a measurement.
{"step": "O–H → H on another O, sought towards the channel's middle, in a cell of charge +1", "site": "one of the stack's own O atoms", "place": "2.2 Å into the amorphous InGaZnO₄ from interface 1, amorphous InGaZnO₄ under amorphous SiO₂", "stack": "amorphous SiO₂ on amorphous InGaZnO₄", "series": ["a proton's hop in amorphous InGaZnO₄, towards the channel's middle, in a stack of amorphous SiO₂ on amorphous InGaZnO₄, by its depth at interface 1, amorphous InGaZnO₄ under amorphous SiO₂"], "model": "The clean cell has 245 atoms and is 11.0 × 11.0 Å in the plane. It repeats 14 Å of amorphous InGaZnO₄ and 12 Å of amorphous SiO₂, with no vacuum. The periodic stack has 14 Å of amorphous InGaZnO₄ and 12 Å of amorphous SiO₂, with two abrupt interfaces and no hydrogen. Both glasses were melted and quenched together, with walls to keep their cations from mixing, on the learned potential NEP89, and then annealed on the learned potential PET-MAD, while a restraint kept the layers from polarising along the normal. This one was chosen from 8 that r²SCAN relaxed, by their energies, gaps, built-in fields and odd coordinations. r²SCAN aged it by keeping whichever of 644 local disturbances lowered it, and relaxed its atoms and its period at a fixed area. The disorder of so small a cell leaves a built-in field of about 0.6 V/nm in the amorphous SiO₂, in r²SCAN. It is one model of many possible local structures.", "method": "Plane-wave PAW DFT in our DFT code, with waves that fade out about a cutoff of 510 eV and end at 561, the one k-point (¼, ¼, ¼) and 0.01 eV of Gaussian smearing. A model of springs sketched routes for this step, with its possible partners and the sides from which they meet. A learned potential followed those, and proposed 4 routes. The meta-GGA r²SCAN took a single point at each one's top, and relaxed the ends of the lowest 3, with all atoms free in a fixed lattice. It ran a climbing-image nudged elastic band of five inner images on 1 of them. The screened hybrid HSE06 then relaxed that route's ends and band again. The values in the double range-separated hybrid HISS are single points on HSE06's structures. A charge's periodic images are removed by this study's own solution of Komsa and Pasquarello's model for layered dielectrics. A band edge is the bulk's in the same functional, lined up by the potential in its layer. Every functional's start, top and end were solved with a search for lower electronic states. This is one step at one site of one model, and another mechanism can be lower. The energies have no vibrations, tunnelling or temperature.", "known_errors": "Against 10 measured activation energies of H₂'s reaction with dangling bonds and of the H's loss, with zero-point terms, HSE06 was 0.35 eV off on average (16% of their size). That missed our marks, but beat predicting no change between like cases. The others' mean misses were: HISS 0.36 eV (17%), r²SCAN 0.39 eV (18%). At the Si and Ge of a channel, its barriers counted from H₂ in the gas were on average 0.33 eV too low (21%), and its energies to free an H atom 0.48 eV too high (18%). Some of the measured barriers count from H₂ dissolved in the oxide, which could move that first error by 0.1 eV (6%) either way. Those are all in Si, SiGe, SiC or SiO₂, and no other material's, passivant's or step's energy was checked. In 162 cases drawn at random, a wider search from another seed found a top over 0.1 eV lower in r²SCAN for 11, by up to 1.05 eV (65% of its barrier). In 124 cases, VASP's r²SCAN barrier on the same structures differed by 0.01 eV on average (0.9%).", "notes": ["In r²SCAN another route's end, with the products placed otherwise, lies 0.55 eV under this one's, so the barrier from there is that much higher."], "conventions": "The reaction energy is the end's less the start's. Each is this route's own local minimum, with the reactants or the products side by side, and their lowest form can lie well under it. Atoms keep their numbers in the clean stack, but for added ones and the site's own H, which follow those, and z runs across the layers. Each near atom is given in one periodic image, so a bond may cross the cell's edge. An IAO charge is an atom's charge in our DFT code's intrinsic atomic orbitals. This thin cell's gap is wider than the bulk's, so it can hold a carrier on atoms that it would leave in a thick layer.", "bonds_in_HSE06": {"broken": ["O130–H246"], "formed": ["Zn56–O130", "O214–H246"]}, "barrier_eV": {"HSE06": 0.52, "HISS": 0.67, "r²SCAN": 0.41}, "reverse_barrier_eV": {"HSE06": 0.4, "HISS": 0.51, "r²SCAN": 0.34}, "reaction_energy_eV": {"HSE06": 0.12, "HISS": 0.16, "r²SCAN": 0.07}, "agreement_of_the_functionals": {"spread_of_the_barrier": "0.26 eV, or 50% of HSE06's barrier", "all_give_the_reaction_energy_one_sign": true}, "paths": {"HSE06": {"distance_along_it_angstrom": [0.0, 0.73, 1.37, 1.92, 2.54, 3.29, 4.02], "uncorrected_energy_eV": [0.0, 0.03, 0.11, 0.5, 0.31, 0.15, 0.1], "lengths_angstrom": {"Zn56–O130": [2.78, 2.96, 3.16, 3.24, 2.76, 2.13, 2.06], "O130–H246": [0.98, 0.98, 0.99, 1.3, 1.93, 2.29, 2.38], "O214–H246": [2.14, 2.01, 1.78, 1.19, 0.99, 0.97, 0.97]}}, "r²SCAN": {"distance_along_it_angstrom": [0.0, 0.83, 1.58, 2.1, 2.54, 3.09, 3.61], "uncorrected_energy_eV": [0.0, 0.04, 0.39, 0.24, 0.18, 0.07, 0.05], "lengths_angstrom": {"Zn56–O130": [2.87, 3.04, 3.2, 2.82, 2.42, 2.13, 2.08], "O130–H246": [0.98, 0.99, 1.3, 1.85, 2.08, 2.27, 2.32], "O214–H246": [2.04, 1.87, 1.2, 1.0, 0.98, 0.98, 0.98]}}}, "hydrogen's_vibrations_in_r²SCAN": {"moving_atoms_with_all_others_held": ["H246"], "harmonic_modes_per_cm": {"start": [776, 1043, 3323], "top": ["831i", 1325, 1450], "end": [709, 981, 3444]}, "zero_point_energy_to_add_eV": {"barrier": {"H": -0.147, "D": -0.104}, "reverse_barrier": {"H": -0.146, "D": -0.103}, "reaction_energy": {"H": -0.001, "D": 0.0}}}, "rates": {"about": "Estimates as (kT/h) exp(−barrier/kT), with any zero-point term above, and with no entropy or tunnelling. They are for atoms that already lie as at that end, so the supply of a reactant isn't in them. A barrier under 0.15 eV has none, nor has a path with no top between its ends, or an end that is held or that lies over a dip. The isotope ratio is from the harmonic partition functions of the modes above. An error of 0.1 eV is a factor of 18 at 125 °C, and of 6 at 400 °C.", "forward at 125 °C": {"log10_per_second": {"HSE06": 8.2, "HISS": 6.3, "r²SCAN": 9.6}, "spread_in_decades": 3.3, "rate_over_that_with_D_for_every_moving_H": 3.8}, "forward at 400 °C": {"log10_per_second": {"HSE06": 10.4, "HISS": 9.2, "r²SCAN": 11.2}, "spread_in_decades": 2.0, "rate_over_that_with_D_for_every_moving_H": 2.4}, "reverse at 125 °C": {"log10_per_second": {"HSE06": 9.7, "HISS": 8.3, "r²SCAN": 10.5}, "spread_in_decades": 2.2, "rate_over_that_with_D_for_every_moving_H": 3.9}, "reverse at 400 °C": {"log10_per_second": {"HSE06": 11.2, "HISS": 10.4, "r²SCAN": 11.7}, "spread_in_decades": 1.3, "rate_over_that_with_D_for_every_moving_H": 2.4}}, "electrons_in_HSE06": {"gap of amorphous InGaZnO₄, eV": 2.62, "start": {"iao_charges": {"H246": 0.39, "O130": -0.76, "O214": -0.92}}, "top": {"iao_charges": {"H246": 0.36, "O130": -0.79, "O214": -0.81}}, "end": {"iao_charges": {"H246": 0.4, "O130": -0.93, "O214": -0.77}}}, "ends_in_HSE06": {"start": [{"atom": "H246", "bonds_angstrom": {"O130": 0.976}}, {"atom": "O130", "bonds_angstrom": {"H246": 0.976, "Ga14": 1.913, "In36": 2.433}, "bond_angles_degrees": [102.4, 104.1, 119.6]}, {"atom": "O214", "bonds_angstrom": {"Ga7": 1.877, "Ga16": 1.891, "Zn48": 2.047}, "bond_angles_degrees": [86.6, 108.4, 126.0]}], "end": [{"atom": "H246", "bonds_angstrom": {"O214": 0.971}}, {"atom": "O130", "bonds_angstrom": {"Ga14": 1.845, "Zn56": 2.064, "In36": 2.321}, "bond_angles_degrees": [87.5, 106.4, 118.6]}, {"atom": "O214", "bonds_angstrom": {"H246": 0.971, "Ga7": 1.988, "Ga16": 2.018, "Zn48": 2.245}, "bond_angles_degrees": [83.9, 105.2, 106.5, 114.9, 117.0, 128.0]}]}, "near_atoms_in_HSE06_angstrom": {"start": {"H246": [0.16, -0.27, 0.72], "O214": [-0.02, 0.44, -1.29], "O130": [-0.08, -0.43, 1.65], "Ga14": [-1.32, -1.88, 1.51], "In37": [-0.93, 2.21, 1.28], "Ga7": [0.77, -1.03, -2.16], "Ga16": [-1.69, 1.21, -1.71], "O72": [-0.28, -2.8, 0.26], "O208": [2.1, -1.47, -0.83], "O128": [-2.38, 1.53, -0.01], "Zn48": [0.82, 2.16, -2.04], "O70": [1.06, 2.74, 1.21], "In36": [2.05, -0.77, 2.77], "O61": [-2.92, -1.45, 0.77], "Ga19": [1.57, -2.98, 0.02], "O231": [-1.04, 2.85, -2.19], "O68": [-0.62, -0.68, -3.79], "O67": [-1.62, 1.79, 3.19], "O63": [1.17, 0.76, 3.97], "O189": [1.96, -0.62, -3.53], "O123": [-1.6, -2.96, 2.94], "Zn56": [-0.68, 0.43, 4.23], "O243": [0.97, -2.09, 4.0]}, "top, those over 0.1 Å from the start": {"H246": [0.0, 0.0, 0.0], "O214": [-0.02, 0.28, -1.15], "O130": [-0.14, -0.18, 1.29], "Ga14": [-1.28, -1.67, 1.4], "In37": [-0.82, 2.05, 1.3], "Ga7": [0.83, -1.14, -2.18], "O208": [2.17, -1.57, -0.89], "O128": [-2.34, 1.62, -0.05], "Zn48": [0.93, 2.09, -2.04], "O70": [1.09, 2.82, 1.14], "In36": [1.95, -0.68, 2.66], "O231": [-0.9, 2.69, -2.3], "O68": [-0.55, -0.72, -3.7], "O63": [1.09, 0.86, 3.84], "O123": [-1.61, -2.76, 2.85], "Zn56": [-0.71, 0.58, 4.38], "O243": [0.95, -1.99, 3.97]}, "end, those over 0.1 Å from the start": {"H246": [0.11, 0.16, -0.35], "O130": [-0.26, -0.34, 1.94], "In37": [-0.94, 2.2, 1.38], "Ga7": [0.82, -1.14, -2.28], "Ga16": [-1.79, 1.27, -1.71], "Zn48": [0.86, 2.25, -2.1], "In36": [1.9, -0.71, 2.7], "O67": [-1.66, 1.88, 3.26], "Zn56": [-0.74, 0.24, 3.86]}}, "run_times": ["r²SCAN relaxation in our DFT code (245 atoms): 102 s on 16 vCPUs (AMD EPYC).", "r²SCAN single point with a search for lower states in our DFT code, 4 runs (245 to 246 atoms): 120 to 163 s each on 16 vCPUs (AMD EPYC).", "sketches of the reaction's routes from a model of springs: 4 s on 2 vCPUs (AMD EPYC).", "searches for saddles and their ends with a learned potential, and not DFT (246 atoms): 24 s on one shared H100.", "r²SCAN single point in our DFT code, 4 runs (246 atoms): 32 to 49 s each on 16 vCPUs (AMD EPYC).", "r²SCAN relaxation of a reaction's end in our DFT code, 6 runs (246 atoms): 71 to 91 s each on 16 vCPUs (AMD EPYC).", "r²SCAN elastic band in our DFT code (246 atoms): 521 s on 16 vCPUs (AMD EPYC).", "HSE06 relaxation in our DFT code (245 atoms): 22 s on one H200.", "HSE06 single point with a search for lower states in our DFT code, 3 runs (245 to 246 atoms): 35 to 39 s each on one H200.", "HSE06 relaxation of a reaction's end in our DFT code, 2 runs (246 atoms): 16 to 18 s each on one H100.", "HSE06 elastic band in our DFT code (246 atoms): 80 s on one H200.", "HSE06 single point with a search for lower states in our DFT code (246 atoms): 40 s on one H100.", "HISS single point with a search for lower states in our DFT code, 3 runs (245 to 246 atoms): 52 to 61 s each on one H200.", "HISS single point with a search for lower states in our DFT code (246 atoms): 53 s on one H100.", "r²SCAN displacements of hydrogen in our DFT code, 3 runs (246 atoms): 138 to 150 s each on 16 vCPUs (AMD EPYC)."]}